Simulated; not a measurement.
{"formula": "LiSc2NbN4", "space_group": "Fmm2", "property": "band gap", "method": {"name": "HSE06, without phonons or spin–orbit coupling, but for the values that name the coupling", "program": "dft", "known_error": "In our tests on 150 semiconductors to which it gave 1 to 4 eV, HSE06 missed the measured gap by 0.3 eV on average, and was up to about 1 eV too narrow in ionic ones."}, "notes": ["HSE06's band edges were sought on its k-mesh, at points where the ground state's bands lie at or near their edges, and where its own levels pointed to a narrower gap. So a place that symmetry doesn't fix is usually taken from those bands, and is only rough.", "Coordinates of k are in the reciprocal axes of the conventional cell."], "values": {"band_gap_eV": 1.61, "gap_type": "indirect", "valence_top_at": "zone-boundary point k = (1, 0, 0)", "conduction_bottom_at": "Γ", "least_direct_gap_eV": 2.04, "least_direct_gap_at": "near k = (0.01, 0.11, 0)", "band_gap_with_spin_orbit_eV": 1.61}, "structure": {"cell": {"a": 6.215, "b": 9.044, "c": 6.221}, "sites": [["Li", "4a", 0, 0, 0], ["Sc", "8b", 0.25, 0.25, 0.2488], ["Nb", "4a", 0, 0, 0.4674], ["N", "8c", 0, 0.2284, 0.5023], ["N", "8d", 0.2411, 0, 0.263]], "relaxed_in": "r²SCAN", "starting_structure": "a calculated one from the Alexandria database"}, "ground_state": {"method": "r²SCAN", "program": "dft", "energy_above_hull_meV_per_atom": 2, "band_gap_eV": 1.0, "magnetic_order": "none"}, "notes_on_the_results": {"notes": ["Spin–orbit coupling doesn't change the gap in r²SCAN on this structure, and so is taken not to change HSE06's."]}, "run_times": {"this_property": ["HSE06 single point with band energies (8 atoms, 180 k-points, bands at 8 k-points): 23 s on 16 vCPUs (Intel Xeon).", "r²SCAN+SOC single point with band energies (8 atoms, 180 k-points, with a search for the band edges over many further k-points): 51 s on 16 vCPUs (Intel Xeon).", "Together these used 20 vCPU-minutes.", "Of these, the runs added for a study of the band edges with spin–orbit coupling (methods run: r²SCAN+SOC) used 14 vCPU-minutes.", "A calculation may also rest on runs that weren't added for it."]}}